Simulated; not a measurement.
{"formula": "Sr2CdGe2OS6", "space_group": "P-42_1m", "property": "the band gap in LAK, TASK, mTASK or HLE17, semilocal stand-ins for a hybrid", "method": {"name": "a meta-GGA made for gaps, starting from the crystal as relaxed in r²SCAN", "program": "VASP 6.6.1", "settings": {"functional": "mTASK"}, "run_in": "mTASK", "in_general": "Each meta-GGA is self-consistent on the ground state's structure and magnetic order, without spin–orbit coupling. Against measured gaps, our mean signed errors for s–p semiconductors and for insulators over 4.5 eV were: TASK +0.1 and −0.5 eV, mTASK +0.4 and +0.5, LAK −0.2 and −2.4, HLE17 −0.3 and −1.7, and r²SCAN −0.6 and −2.5. All were low for oxides with empty d shells, and TASK averaged −0.7 in oxides and fluorides. VASP gives the levels, and our own scripts find the band edges. Any check in GPAW calls Libxc through a wrapper of our own for LAK and HLE17, and makes some of its PAW files afresh."}, "structure": {"cell": {"a": 9.665, "c": 6.24}, "sites": [["Sr", "4e", 0.1558, 0.6558, 0.4875], ["Cd", "2a", 0, 0, 0], ["Ge", "4e", 0.3762, 0.8762, 0.0951], ["O", "2c", 0, 0.5, 0.788], ["S", "4e", 0.3664, 0.8664, 0.7507], ["S", "8f", 0.0623, 0.1848, 0.7345]], "relaxed_in": "r²SCAN", "starting_structure": "a measured one from the Crystallography Open Database"}, "values": {"band_gap_in_mTASK_in_eV": 4.06, "excess_of_the_least_direct_gap_over_the_band_gap_in_mTASK_in_eV": 0.06}, "notes_on_the_results": {"notes": ["Band gap in mTASK, by VASP, on the structure that r²SCAN gave: 4.06 eV, indirect, from Z to Γ. The least direct gap is 4.12 eV, at Γ.", "Band gap in r²SCAN itself, by our DFT code in the ground state: 2.90 eV, indirect, from Z to Γ."]}, "run_times": {"this_calculation": ["VASP, mTASK ground state and band-edge search (24 atoms, 16 k-points): 18 min on 16 vCPUs (AMD EPYC)."]}}